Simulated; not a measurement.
{"formula": "ScGe", "space_group": "I4_1/amd", "property": "optical response and colour of a metal", "method": {"name": "r²SCAN", "program": "dft", "known_error": "In our tests on 21 metals, its reflectance near 633 nm missed the measured one by 4 percentage points in the median, but by 19 to 28 in copper, TiN and AuAl₂, and in an earlier test by 38 in VN."}, "notes": ["The spectrum is that of independent particles, without local fields or spin–orbit coupling. The free electrons' damping isn't calculated, but taken as 0.1 eV. The transitions between bands are smeared by 0.1 eV, and their lifetimes, which would smooth peaks and dips, are left out.", "A reflectance is a flat surface's at normal incidence, and the colour is that of its mirror reflection in daylight. They and ε are means over polarisations. The film is free-standing and has that mean ε, and the sunlight is AM1.5G. The sphere is far smaller than the wavelength, and a value for a range is a mean over photon energy.", "The lowest plasmon is taken as the first energy at which ε₁ rises through zero with an ε₂ under 2, or under 5 if that zero is sharp. The strongest peak of energy loss can lie far higher. Over 8 eV ε₁ often grazes zero, so the plasmon can be many eV wide, and another zero could have counted. Its energy hasn't been tested against measurement."], "structure": {"origin_choice": 2, "cell": {"a": 3.887, "c": 20.197}, "sites": [["Sc", "8e", 0, 0.25, 0.0685], ["Ge", "8e", 0, 0.25, 0.2053]], "relaxed_in": "r²SCAN", "starting_structure": "a calculated one from the Alexandria database"}, "values": {"unscreened_plasma_energy_of_free_electrons_eV": 2.9, "least_unscreened_plasma_energy_over_polarisations_eV": 2.17, "polarisation_of_plasmon_and_onset": "across c", "lowest_plasmon_eV": 16.31, "interband_onset_eV": null, "reflectance_percent": {"450 nm": 47, "550 nm": 46, "633 nm": 48, "650 nm": 49}, "permittivity_at_633_nm": {"ε1": 5.5, "ε2": 18}, "interband_ε2": {"0.5 eV": 44, "0.75 eV": 20, "1 eV": 23, "1.25 eV": 19, "1.5 eV": 14, "2 eV": 17, "3 eV": 13, "5 eV": 11}, "colour_CIELAB": {"L*": 74, "a*": 0, "b*": 0, "C*": 0}, "sunlight_absorbed_by_an_opaque_piece_percent": 51, "daylight_through_a_10_nm_film_percent": 26, "width_of_hyperbolic_range_eV": 0.0, "absorption_of_a_small_sphere_in_water_um2_per_um3": {"400 to 700 nm": 14, "700 to 1350 nm": 6.1}, "mean_interband_ε2_from_800_to_2500_nm": 22}, "ground_state": {"method": "r²SCAN", "program": "dft", "energy_above_hull_meV_per_atom": 24, "magnetic_order": "none"}, "notes_on_the_results": {"notes": ["The free electrons' plasma energy is 2.90 eV (3.2 across c and 2.2 along c). The plasmon is given for light polarised across c, where the crystal conducts best. That polarisation's ε₁ first rises through zero at 0.65 eV, but with an ε₂ of 24 that is too damped to count as a plasmon. The lowest zero that is sharp, or has little loss, is the plasmon at 16.31 eV.", "Up to 8 eV, the mean ε₂ of the transitions between bands has local peaks of 19 at 1.8 eV and 16 at 4.1 eV. For light polarised across c, the ε₂ of the transitions between bands is already over 1 at 0.3 eV, the lowest energy that is looked at, so no onset is given. A clear window, in which it stays under 1 just above the plasmon, is looked for only where the plasmon lies under 5 eV.", "At 633 nm, depending on the polarisation, it reflects 50% across c and 45% along c, a contrast of 5 points.", "Between 0.5 and 5 eV, a small sphere of it in water absorbs with its most prominent peak at 1.32 eV, where its cross-section for each volume is 8.1 μm² per μm³ and ε is 2.0 + 9.8i for the polarisation that absorbs most. By 5 eV that cross-section has risen further, to 49. The sphere's plasmon needs ε₁ near −3.5 and a small ε₂.", "From 4.08 eV to 4.97 eV, ε₁ is negative for one polarisation and positive for another, and that is the widest of several such stretches. But to count as hyperbolic it has to be larger in size than ε₂ in both, and no such range is 0.05 eV wide. Within that stretch it comes nearest at 4.28 eV, where ε is −1.8 + 13i across c and 2.4 + 15i along c.", "The remaining notes are on the crystal's structure and ground state.", "The crystal lies 24 meV per atom above another structure of this formula, one from the Materials Project in space group Cmcm."]}, "run_times": {"this_property": ["r²SCAN single point with independent-particle optics (8 atoms, 512 k-points, 65 empty bands): 14 min on 4 vCPUs (AMD EPYC)."]}}